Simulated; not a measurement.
{"formula": "C11H12OS2", "space_group": "P-1", "property": "relaxed structure and formation energy", "method": {"name": "r²SCAN+rVV10", "program": "dft", "known_error": "On molecular and organic crystals with hydrogen in our tests, none with a Hubbard U, it put 14 formation energies 0.1 eV per atom below their measured enthalpies, and made volumes 5% too small, on average. Its competing phases and elements may have used any of our builds. Put on one zero, their energies agreed within 0.13 meV per atom in nine of ten, but about one magnetic run in fifty ended in another state."}, "notes": ["The hull is built from a list of measured and predicted phases of these elements, in the same method. Most of those were relaxed by a learned potential and then loosely by DFT, which in a few left the potential's cell as it was.", "The formation energy leaves out zero-point energy, which matters with so much hydrogen.", "The cohesive energy is relative to free atoms, and not to free molecules.", "An organic compound can lie far above the hull and still keep, since its bonds change only over high barriers.", "The groups are judged by their atoms' distances, and leave out bonds to metals.", "A label such as C1 counts that element's sites, in the structure's order.", "The formation energy is relative to graphite, H₂ molecules, O₂ molecules and orthorhombic S₈.", "Our list of phases has no other structure of this formula, so none was compared.", "In a crystal of molecules, the gap in r²SCAN+rVV10 was typically 35 to 45% narrower than by G₀W₀ in our tests."], "values": {"formation_energy_eV_per_atom": -0.107, "energy_above_hull_meV_per_atom": 140, "cohesive_energy_eV_per_atom": 4.79, "band_gap_eV": 2.32, "gap_is_direct": false, "least_direct_gap_eV": 2.35, "density_g_per_cm3": 1.41, "volume_Å3_per_atom": 10.14, "magnetic_order": "none", "covalent_groups_of_non_metals_per_formula_unit": {"C11H12OS2": 1}, "dimensions_of_bonding": 0, "is_polar": false, "nearest_neighbours_Å": {"H–O": 1.01, "C–H": 1.08, "C–O": 1.32, "C–C": 1.38, "C–S": 1.68}, "neighbours": {"C1, C2, C5, C7 and C10": "1 H at 1.08 to 1.09 Å and 2 C at 1.38 to 1.41 Å (C–C–C 121 to 126°)", "C3": "3 H at 1.09 Å and 1 S at 1.79 Å", "C4 and C6": "3 C at 1.40 to 1.49 Å", "C8": "1 O at 1.32 Å and 2 C at 1.38 and 1.46 Å", "C9": "3 H at 1.09 Å and 1 C at 1.49 Å", "C11": "1 C at 1.41 Å and 2 S at 1.68 and 1.75 Å", "H1, H2, H3, H4, H5, H6, H7, H8, H10, H11 and H12": "1 C at 1.08 to 1.09 Å", "H9": "1 O at 1.01 Å, facing 1 S at 1.96 Å (O–H···S 156°)", "O": "1 H at 1.01 Å and 1 C at 1.32 Å", "S1": "2 C at 1.75 and 1.79 Å (104° apart)", "S2": "1 C at 1.68 Å"}, "lowest_mixture_of_other_formulas": [{"formula": "CH4", "space_group": "I-43m", "share_of_atoms": 0.481, "formation_energy_eV_per_atom": -0.258, "structure_is_from": "the Materials Project"}, {"formula": "C", "share_of_atoms": 0.327}, {"formula": "H2O", "space_group": "R-3", "share_of_atoms": 0.115, "formation_energy_eV_per_atom": -1.067, "structure_is_from": "the Materials Project"}, {"formula": "S", "share_of_atoms": 0.077}], "energy_above_that_mixture_meV_per_atom": 140}, "structure": {"cell": {"a": 4.977, "b": 7.899, "c": 14.076, "alpha": 83.07, "beta": 90.01, "gamma": 73.89}, "sites": [["C", "2i", 0.0123, 0.3054, 0.2115], ["C", "2i", 0.0477, 0.0076, 0.1211], ["C", "2i", 0.1032, 0.6818, 0.4959], ["C", "2i", 0.1131, 0.9677, 0.7973], ["C", "2i", 0.1252, 0.8173, 0.752], ["C", "2i", 0.1626, 0.2845, 0.1278], ["C", "2i", 0.1808, 0.1321, 0.0843], ["C", "2i", 0.2658, 0.0962, 0.7643], ["C", "2i", 0.299, 0.4205, 0.0844], ["C", "2i", 0.4118, 0.0897, 0.6806], ["C", "2i", 0.4386, 0.7905, 0.3562], ["H", "2i", -0.0035, 0.4221, 0.247], ["H", "2i", 0.0211, 0.3307, 0.5651], ["H", "2i", 0.0329, 0.2717, 0.4463], ["H", "2i", 0.0652, 0.8903, 0.0863], ["H", "2i", 0.2855, 0.4321, 0.0064], ["H", "2i", 0.2537, 0.5552, 0.5212], ["H", "2i", 0.2499, 0.7914, 0.6895], ["H", "2i", 0.2988, 0.1129, 0.0197], ["H", "2i", 0.3674, 0.2997, 0.7913], ["H", "2i", 0.2029, 0.5505, 0.1071], ["H", "2i", 0.4098, -0.0162, 0.6386], ["H", "2i", 0.5212, 0.3822, 0.1058], ["O", "2i", 0.2555, 0.2191, 0.8213], ["S", "2i", 0.279, 0.8483, 0.4628], ["S", "2i", 0.4085, 0.6127, 0.3067]], "relaxed_in": "r²SCAN+rVV10", "before_relaxation": {"source": "a measured one from the Crystallography Open Database", "space_group": "P-1", "cell": {"a": 5.119, "b": 8.03, "c": 14.459, "alpha": 82.66, "beta": 87.79, "gamma": 74.97}, "sites": [["C", "2i", 0.0119, 0.2941, 0.2094], ["C", "2i", 0.0439, 0.0043, 0.125], ["C", "2i", 0.1009, 0.6868, 0.5003], ["C", "2i", 0.1157, 0.9736, 0.7959], ["C", "2i", 0.1282, 0.8261, 0.7547], ["C", "2i", 0.1656, 0.2717, 0.1296], ["C", "2i", 0.1779, 0.125, 0.0887], ["C", "2i", 0.2672, 0.101, 0.7604], ["C", "2i", 0.3094, 0.4047, 0.0878], ["C", "2i", 0.4106, 0.0955, 0.6793], ["C", "2i", 0.4402, 0.7868, 0.3594], ["H", "2i", 0.0019, 0.3912, 0.2396], ["H", "2i", 0.0038, 0.3259, 0.5508], ["H", "2i", 0.0176, 0.2767, 0.4489], ["H", "2i", 0.0605, 0.9054, 0.0958], ["H", "2i", 0.1959, 0.4852, 0.0419], ["H", "2i", 0.226, 0.5775, 0.5203], ["H", "2i", 0.2335, 0.8068, 0.7013], ["H", "2i", 0.2805, 0.1069, 0.0347], ["H", "2i", 0.34, 0.283, 0.793], ["H", "2i", 0.3495, 0.4663, 0.1359], ["H", "2i", 0.4108, 0.0042, 0.6457], ["H", "2i", 0.4748, 0.3477, 0.0588], ["O", "2i", 0.2521, 0.2222, 0.8161], ["S", "2i", 0.2834, 0.8458, 0.4638], ["S", "2i", 0.4061, 0.6136, 0.3137]]}}, "measured": ["The calculation began from the structure of COD 4300592 (Inorganic Chemistry, 2006, doi:10.1021/ic0515958)."], "notes_on_the_results": {"notes": ["DFT reaches this structure both by itself and after a learned potential has taken the relaxation's first steps. No distortion of lower symmetry was looked for, except any that an order of spins or orbitals brings, so the crystal may be unstable against one.", "Its volume ends 7% smaller than in the measured structure from which it began. The calculation leaves out thermal and zero-point expansion.", "The strongest bonds, judged by their lengths, form separate C₁₁H₁₂OS₂ groups, and the shortest contact between those is H–H at 2.35 Å. Between atoms other than H it is C–C at 3.30 Å.", "No moments survive from a start with parallel spins.", "The band gap is indirect, from the zone-boundary point k = (0.5, 0, −0.5) to a point near k = (0.42, 0.23, −0.37). At their nearest, the two edges' k-points lie 0.24 Å⁻¹ apart. The least direct gap lies at a point near k = (0.47, 0.06, −0.44). Here k is in the reciprocal axes of the conventional cell."]}, "run_times": {"relaxation_and_ground_state": ["The learned potential PET-MAD, first guess at the structure, which DFT may not use (52 atoms): 44 s on 4 vCPUs (AMD EPYC).", "r²SCAN+rVV10 single point, 2 runs (52 atoms, 20 k-points, spin-polarised): 12 to 16 s each on 16 vCPUs.", "r²SCAN+rVV10 relaxation, 4 runs (52 atoms): from 10 s (24 k-points, 2 steps) to 40 s (20 k-points, 15 steps) on 16 vCPUs, summing to 91 s.", "r²SCAN+rVV10 single point with band energies, 3 runs (52 atoms, 24 k-points): from 13 s (bands at 84 k-points) to 13 s (bands at 30 k-points) on 16 vCPUs (AMD EPYC), summing to 39 s.", "Together these used 45 vCPU-minutes."]}}